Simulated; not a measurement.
{"formula": "La2SeSF2", "space_group": "P4mm", "property": "electronic permittivity and Born charges", "method": {"name": "HSE06 perturbation theory, with the ions held, on the structure from r²SCAN", "program": "dft", "known_error": "In our tests of HSE06 on 19 crystals without moments, the electronic permittivity was typically 2% from the measured one, and at worst 35% too low."}, "notes": ["The indices and the reflectance, at normal incidence, hold well below the gap and above the vibrations, and the polarisability is by Clausius and Mossotti's relation. A single permittivity is a mean over directions, and the single index and the reflectance follow from the mean electronic permittivity. The principal indices are listed lowest first, and the birefringence is their spread.", "Tensors have x along a and y in the plane of a and b, and a Born tensor is that of the atom at its site's listed position, with a row for each direction of the field. An element's sites are numbered in the structure's order.", "The structure's stability wasn't tested in HSE06.", "The remaining notes are on the crystal's structure and ground state.", "The gap in r²SCAN is typically 20 to 30% too narrow, by our tests."], "values": {"electronic_permittivity": 5.25, "refractive_index": 2.29, "principal_refractive_indices": [2.121, 2.372, 2.372], "birefringence": 0.251, "reflectance_below_the_gap": 0.154, "electronic_polarisability_Å3_per_formula_unit": 16.7, "electronic_permittivity_tensor": [[5.63, 0, 0], [0, 5.63, 0], [0, 0, 4.5]], "born_charges_e": [{"site": "La1", "mean": 4.17, "tensor": [[4.2, 0, 0], [0, 4.2, 0], [0, 0, 4.12]]}, {"site": "La2", "mean": 4.13, "tensor": [[4.25, 0, 0], [0, 4.25, 0], [0, 0, 3.91]]}, {"site": "Se", "mean": -2.27, "tensor": [[-2.63, 0, 0], [0, -2.63, 0], [0, 0, -1.54]]}, {"site": "S", "mean": -2.48, "tensor": [[-2.86, 0, 0], [0, -2.86, 0], [0, 0, -1.72]]}, {"site": "F", "mean": -1.78, "tensor": [[-1.49, 0, 0], [0, -1.47, 0], [0, 0, -2.38]]}]}, "structure": {"cell": {"a": 4.106, "c": 7.08}, "sites": [["La", "1a", 0, 0, 0], ["La", "1b", 0.5, 0.5, 0.4475], ["Se", "1a", 0, 0, 0.5746], ["S", "1b", 0.5, 0.5, 0.8783], ["F", "2c", 0.5, 0, 0.2232]], "relaxed_in": "r²SCAN", "starting_structure": "a calculated one from the Open Quantum Materials Database"}, "ground_state": {"method": "r²SCAN", "program": "dft", "energy_above_hull_meV_per_atom": 14, "magnetic_order": "none"}, "run_times": {"this_property": ["HSE06 single point (6 atoms, 36 k-points): 9 s on 16 vCPUs (AMD EPYC).", "HSE06 DFPT permittivity and Born charges with their ground state (6 atoms, 36 k-points, 144-point k-mesh for the field's response in a reduced basis, 384-point k-mesh for the sum of the electric susceptibility, 18-point k-mesh for the exact exchange in that response): 4.5 min on 32 vCPUs (AMD EPYC).", "Together these used 2.4 vCPU-hours."]}}